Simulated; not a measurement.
{"formula": "MgF2", "space_group": "P4_2/mnm", "property": "barrier to an ion's migration", "of": {"ion": "F", "charge": -1, "mechanism": "interstitial", "path": "the easiest"}, "method": {"name": "r²SCAN in a supercell, on paths from nudged elastic bands in the learned potential PET-MAD", "program": "The DFT code, with UPET 0.3.1 and ASE 3.30 for the paths", "known_error": "For insulators' own interstitials we have compared only four barriers with measurements, and plain r²SCAN was 0.2 to 0.4 eV too low for F in three fluorites, and 0.06 for Ag in AgBr."}, "notes": ["The barrier is the least energy, above the lowest form of one isolated interstitial, at which the hops that were found join into an endless path. The energy to make the interstitial, its binding to other defects, and zero-point motion are left out.", "The supercell has 48 atoms and repeats every 8.9 Å, with the crystal's lattice held. The interstitial is made by adding F⁻, against a uniform background charge, so no polaron goes with it.", "The potential's own figures, the hops' lengths and the size corrections come from structures that the learned potential PET-MAD relaxed and DFT didn't. The potential was trained on r²SCAN, and has no notion of charge.", "Each energy has its own size correction, for the strain between the defect and its periodic copies, which the potential finds in a cell of 288 atoms.", "Fixed settings of the search for hops, unless a run says otherwise: BFGS relaxes the defect's forms to 0.015 eV/Å or for 150 steps, whichever comes first. Each hop is first relaxed halfway along, in up to 5 of the roomiest ways past the atoms in between. Only hops that may bear on a barrier, and a few more, get a band, by one of those ways. Another way gets one only if its middle lies below that band's top, so a lower way can be missed. A band starts with 5 to 9 images between its ends, and has springs of 1 eV/Å² and the improved tangent. FIRE moves it to 0.3 eV/Å or for 25 steps, and then, with its top image climbing and looser limits for the others, to 0.04 eV/Å or for 80 steps. A band that passes a resting place is split there. A top image that hasn't settled is then moved on its own, by BFGS. A hop is given up if its ends relax to other places, if over 0.12 eV/Å is left on its top image, or if an atom jumps over 2.2 Å between images. In a larger cell BFGS relaxes each form and saddle to 0.01 eV/Å or for 110 steps, with a saddle kept from moving along its unstable mode, or along its band if none is found. It counts as lost there if its fastest atom's distance to one of its 4 nearest neighbours changes by over 0.3 Å. Any band still running 120 minutes into the search is stopped, and so is any relaxation at 180 minutes.", "Fixed settings of the denser bands in PET-MAD: up to 12 hops that still have no saddle, and may decide the easiest path or the barrier that was asked for, get such bands from two starts, and keep the lower. Those have 7 to 35 images between their ends, whatever number the run has set, and springs of 5 eV/Å². FIRE moves them whole for up to 250 steps, and only then do their top images climb, by BFGS. They are given up 220 minutes into the search, and in this potential the search's other two limits on time are 180 minutes longer than usual.", "Fixed settings of DFT's correction of a hop: it takes up to 10 quasi-Newton steps, which start from the potential's force constants and move no atom over 0.2 Å. They end once the next is predicted to change the energy by under 0.02 eV, or 0.06 after the last that is allowed, and that change is added. A saddle whose first forces reach 0.15 eV/Å (rms) is also tested by a step off it, if any step is left.", "The remaining notes are on the crystal's structure and ground state.", "The gap of a halide in r²SCAN is typically 25 to 35% too narrow, by our tests."], "caution": "Some of these results are doubtful; see the notes after them.", "structure": {"cell": {"a": 4.622, "c": 3.046}, "sites": [["Mg", "2a", 0, 0, 0], ["F", "4f", 0.303, 0.303, 0]], "relaxed_in": "r²SCAN", "starting_structure": "a calculated one from the Materials Project"}, "values": {"barrier_eV": 0.0, "path_crosses_the_crystal": "along c", "hops_calculated_in_DFT": [{"between": "form A and form A", "length_Å": 1.51, "saddle_above_the_lowest_form_eV": 0.0}, {"between": "form A and form B", "atoms_move_by_Å": [1.31, 0.86], "saddle_above_the_lowest_form_eV": 0.01}], "energy_above_the_lowest_form_eV": {"form A": 0.0, "form B": 0.01}, "neighbours_of_the_moving_ion": {"at_the_limiting_saddle": "3 Mg at 2.07 to 2.24 Å and 5 F at 2.22 to 2.53 Å", "nearest_other_atom_there": "Mg at 2.47 Å", "nearest_Mg_there_had_they_not_moved": "2.23 to 2.41 Å"}, "size_correction_in_the_barrier_eV": -0.02, "by_the_learned_potential_alone": {"barrier_eV": 0.04, "energies_along_the_limiting_hop_without_size_correction_eV": [0.0, 0.02, 0.02, 0.06, 0.06, 0.05, 0.01], "limiting_hop_bows_by_Å": 0.6}}, "ground_state": {"method": "r²SCAN", "program": "dft", "energy_above_hull_meV_per_atom": 0, "magnetic_order": "none"}, "notes_on_the_results": {"notes": ["As the potential relaxes it, without DFT, the interstitial can rest in several forms. Form A is at (0.06, 0.47, 0.23), with 2 Mg at 2.04 to 2.09 Å and 4 F at 2.24 to 2.38 Å. Form B, which is 0.03 eV higher, is a pair of F atoms 2.17 Å apart, in place of one on a site of F.", "As the potential relaxes it, form A has equivalent places 0.6 Å apart, which the search counts as one. No saddle was sought for the step between them, so if the path needs that step, the barrier may be higher.", "On the potential's interstitial and saddle, r²SCAN found forces of 0.10 eV/Å (rms). Relaxing them in r²SCAN moved atoms by up to 0.08 Å. That took 1 step for the interstitial and 1 step for the saddle.", "Joining hops into one network in all three directions takes 0.01 eV, by a calculation that rests partly on structures which only the potential relaxed.", "In the supercell the potential has 0.06 eV for the saddle that limits its own easiest path, and on the same structures, with no atom moved, a second potential, PET-OMat, has 0.01 eV.", "The search follows a limited number of forms and hops, and can miss a lower path. Of 3 candidate hops, all were followed to a saddle, and 1 of those proved to be several hops in a row.", "The remaining notes are on the crystal's structure and ground state.", "The crystal's relaxation began in space group Pnnm with 6 atoms in the primitive cell, and ended within 0.03 Å of the higher symmetry of space group P4_2/mnm."]}, "run_times": {"this_property": ["The learned potential PET-MAD, relaxations and nudged elastic bands for an interstitial's hops, then single points of the smaller cell in PET-OMat (49 atoms, at least 3 paths, minima and saddles relaxed again with 289 atoms): 4.0 min on 16 vCPUs (AMD EPYC).", "The learned potential PET-MAD, finite-difference Hessian to precondition DFT's steps, 4 runs (49 atoms): 35 to 48 s each on 4 vCPUs (AMD EPYC), summing to 2.9 min.", "r²SCAN single point, 8 runs (49 atoms, 1 k-point, charged cell): 8 to 13 s each on 4 vCPUs (AMD EPYC), summing to 84 s.", "Together these used 80 vCPU-minutes."]}}